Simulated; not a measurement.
{"material": "amorphous Si₇₁Ca₂₉ oxide", "family": "silicate glasses and oxynitrides", "design": {"base": "Si", "second": "Ca", "second_percent": 29, "third": null, "third_percent": 0, "fourth": null, "fourth_percent": 0, "nitrogen": 0}, "nominal_atomic_percent": {"Ca": 10.7, "O": 63.1, "Si": 26.2}, "method": "The learned potential PET-MAD-S 1.6 cooled 6 melts of about 99 atoms (starting temperature 3900 to 4400 K) at 85 to 96 K/ps, with its pressure corrected to DFT's, to 45% of their starting temperature, and then to 300 K in a few ps. r²SCAN+rVV10 then relaxed each glass's atoms and volume at 0 K. Springs kept the hot anions from pairing. So fast a quench leaves more disorder than a real glass has, and the composition may really crystallise or unmix. VASP then calculated the cells in r²SCAN+rVV10 at one k-point, without spin. A cell counts as relaxed if no force is over 0.15 eV/Å. A learned potential proposes how the ions follow a strain or a field, and directions in which it slides are pinned. That can leave one cell's modulus a fifth too high. The moduli are Voigt's averages, an upper bound. Neighbours are counted within 1.32 times the cation's usual distance to its three nearest anions, and their means are over the cations. The mean bond length averages each kind of bond's median. The formation energy is from the elements' crystals and molecules, whose runs had their own cutoff and k-meshes, with no correction. The electrons' responses are plain r²SCAN's. The spectrum is of independent electrons on a finer mesh, with the empty bands raised by HSE06's shift. Tauc's line is fitted where α is 30,000 to 200,000 per cm, and no gap is given where it ends well below the cells' lowest transitions. The index is at 633 nm, from ε∞ in a finite field, with that spectrum's dispersion.", "check_against_measurements": {"summary": "Against measurements on dense films and bulk glasses of oxides and oxynitrides, this method's mean error, and its root-mean-square error in a change, were: density 1% low and 5% (45 cases); Young's modulus 18% low and 21% (29 cases); index 1% high and 3% (34 cases); dielectric constant κ 3% low and 37% (76 cases); Tauc gap 13% low and 23% (31 cases, and 1 with no value). Over amorphous materials of all sorts, they were 1% high and 2% for 50 bond lengths, and 1% high and 13% for 53 coordination numbers. No formation energy or thermal conductivity was compared.", "properties": {"density": {"bar": "met", "least_change_taken_as_resolved": "12%"}, "Young's modulus": {"bar": "missed, with an error in a change of 21% (23% among films), against a bar of 11% and 64% for predicting no change", "least_change_taken_as_resolved": "26%"}, "refractive index": {"bar": "missed, with an error in a change of 4.1% among films, against a bar of 3.5% and 19% for predicting no change", "least_change_taken_as_resolved": "7%"}, "dielectric constant κ": {"bar": "missed, with an error in a change of 37% (45% among films), against a bar of 15% and 90% for predicting no change", "least_change_taken_as_resolved": "57%"}, "Tauc gap": {"bar": "missed, with an error in a change of 23%, against a bar of 9% and 39% for predicting no change", "least_change_taken_as_resolved": "26%"}, "mean bond length": {"bar": "missed, with an error in a change of 2.7% among films, against a bar of 2% and 22% for predicting no change", "least_change_taken_as_resolved": "4%"}, "mean coordination number": {"bar": "missed, with an error in a change of 13% (15% among films), against a bar of 10% and 69% for predicting no change", "least_change_taken_as_resolved": "17%"}}}, "density_g_per_cm3": {"mean": 2.577, "standard_error": 0.023, "cells": 6}, "youngs_modulus_gpa": {"mean": 64.02, "standard_error": 2.143, "cells": 5}, "refractive_index": {"mean": 1.567, "standard_error": 0.008, "cells": 4}, "static_dielectric_constant": {"mean": 6.407, "standard_error": 0.178, "cells": 4}, "tauc_gap_ev": {"mean": 6.438, "standard_error": 0.108, "cells": 4}, "mean_coordination": {"mean": 4.605, "standard_error": 0.026, "cells": 6}, "mean_bond_length_angstrom": {"mean": 1.927, "standard_error": 0.007, "cells": 6}, "formation_energy_ev_per_atom": {"mean": -3.082, "standard_error": 0.007, "cells": 6}, "reuss_lower_bound_on_youngs_modulus_gpa": 56.438, "neighbours": {"Ca": {"O": {"number": 6.078, "median_distance_angstrom": 2.41}}, "O": {"Ca": {"number": 1.035, "median_distance_angstrom": 2.41}, "Si": {"number": 1.66, "median_distance_angstrom": 1.625}}, "Si": {"O": {"number": 4.0, "median_distance_angstrom": 1.625}}}, "spectrum": {"note": "Near and below the gap it includes the defect states that so fast a quench leaves.", "photon_energy_ev": [5.4, 5.9, 6.4, 6.9, 7.4, 7.9, 8.4, 8.9, 9.4], "epsilon_2": [0.002, 0.008, 0.032, 0.092, 0.189, 0.338, 0.606, 1.027, 1.496]}, "notes_on_the_results": {"remarks": ["Cell 1 gave no elastic constants. They came out unstable, which this method's noise can cause.", "HSE06's highest filled and lowest empty levels at Γ, which may be a defect's, lie 5.07, 5.89, 5.66, 5.26 eV apart in the cells. It puts the six levels on each side of the gap 1.18 eV further apart, on average, than r²SCAN does.", "Tauc's line is fitted to the cells' mean r²SCAN spectrum of independent electrons, raised by that much, where α is 30,000 to 200,000 cm⁻¹. α first reaches 10,000 cm⁻¹ at 6.60 eV and 100,000 cm⁻¹ at 8.15 eV.", "The cells' own indices are 1.576, 1.549, 1.585, 1.556, and those cells' mean density is 2.569 g/cm³."]}, "run_times": ["melt and quench on the learned potential PET-MAD-S 1.6 (with VASP's single points, to correct its pressure), 6 runs (98 to 100 atoms): 3,131 to 7,551 s each on 4 vCPUs (AMD EPYC, Intel Xeon).", "r²SCAN+rVV10 relaxation in VASP, 6 runs (98 to 100 atoms): 306 to 1,075 s each on 16 vCPUs (AMD EPYC, Intel Xeon).", "r²SCAN response to a field in VASP, 4 runs (98 to 100 atoms): 1,116 to 2,593 s each on 16 vCPUs (AMD EPYC, Intel Xeon).", "r²SCAN response to a field in VASP (again, by damped steps, as the Born charges had missed their sum rule), 3 runs (98 to 100 atoms): 1,833 to 2,475 s each on 16 vCPUs (AMD EPYC).", "r²SCAN+rVV10 force constants in VASP, 4 runs (98 to 100 atoms): 472 to 927 s each on 16 vCPUs (AMD EPYC).", "r²SCAN+rVV10 elastic constants in VASP, with no result: 1,056 s on 16 vCPUs (AMD EPYC).", "HSE06 levels in VASP, 4 runs (98 to 100 atoms): 184 to 254 s each on 16 vCPUs (AMD EPYC, Intel Xeon).", "r²SCAN optical spectrum in VASP, 4 runs (98 to 100 atoms): 388 to 831 s each on 16 vCPUs (AMD EPYC, Intel Xeon).", "r²SCAN+rVV10 elastic constants in VASP, 5 runs (98 to 100 atoms): 746 to 1,060 s each on 16 vCPUs (AMD EPYC)."]}